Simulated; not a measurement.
{"formula": "GaPSe4", "space_group": "P-42c", "property": "refractive index and optical absorption", "method": {"name": "r²SCAN+rVV10 by independent particles, moved to HSE06's gap, without excitons, local fields, phonons or spin–orbit coupling", "program": "dft", "known_error": "In our tests on 54 crystals with direct gaps over 1.2 eV, it missed the refractive index measured below the gap by 3% on average, while Abbe numbers were about a quarter too high, and absorption near the edge was often only half the measured."}, "notes": ["Local fields would lower the index and the absorption most for light polarised perpendicular to its chains.", "The onsets share the error of HSE06's gap. In our tests on 150 semiconductors to which it gave 1 to 4 eV, HSE06 missed the measured gap by 0.3 eV on average, and was up to about 1 eV too narrow in ionic ones.", "The remaining notes are on the crystal's structure and ground state.", "The gap in r²SCAN+rVV10 is typically 20 to 30% too narrow, by our tests."], "structure": {"cell": {"a": 6.111, "c": 8.85}, "sites": [["Ga", "2a", 0, 0, 0.25], ["P", "2b", 0.5, 0, 0.25], ["Se", "8n", 0.202, 0.2717, 0.6102]], "relaxed_in": "r²SCAN+rVV10", "starting_structure": "a calculated one, made by putting other elements into a structure from the Materials Project or the Crystallography Open Database and relaxing it with the learned potential PET-OMat"}, "values": {"refractive_index_at_long_wavelengths": 2.49, "electronic_permittivity": 6.2, "refractive_index_at_589_nm": 2.67, "refractive_index_at_589_nm_by_polarisation": {"across c": 2.7, "along c": 2.62}, "birefringence_at_long_wavelengths": 0.083, "birefringence_at_589_nm": 0.075, "abbe_number": null, "onset_of_direct_absorption_at_1_per_μm_eV": 2.91, "onset_above_band_gap_eV": 0.59, "onset_of_direct_absorption_at_10_per_μm_eV": 3.08, "direct_absorption_at_589_nm_per_μm": 0, "efficiency_of_an_ideal_solar_cell_0.5_μm_thick_by_direct_absorption_percent": 5.3}, "ground_state": {"method": "r²SCAN+rVV10", "program": "dft", "energy_above_hull_meV_per_atom": 13, "magnetic_order": "none"}, "notes_on_the_results": {"notes": ["Every transition is moved up by 0.60 eV, which makes the least direct gap 2.47 eV, as in HSE06. The band gap in HSE06 is 2.32 eV, and without phonons nothing is absorbed between the two.", "The transition across r²SCAN+rVV10's least direct gap, at Γ, is forbidden or nearly so: its Kane energy 2|p|²/m is under 0.01 eV. The first transition at that point whose mean Kane energy is 1 eV or more lies 1.12 eV higher.", "Direct absorption that is under 1 per μm, but can still matter in a thick piece, begins at the least direct gap of 2.47 eV.", "Some polarisation reaches 1 per μm at 2.85 eV, and at 2.96 eV all of them do, a spread of 0.11 eV. By axis, it is first reached at 2.96 eV across c and 2.85 eV along c.", "Up to 9 eV, the mean ε₂, smoothed by 0.1 eV, has peaks of 12 at 4.9 eV, 8.2 at 6.1 eV and 7.6 at 7.6 eV.", "The mean index rises by 0.1757 from 656 to 486 nm, for an Abbe number of 9.5, which doesn't count, since the crystal absorbs at or near those wavelengths.", "Sunlight (AM1.5G) offers 8.7 mA/cm² above the band gap of 2.32 eV, of which a film 500 nm thick on a mirror, with no reflection at its front, absorbs 2.9 by direct transitions. With only the radiative loss of a perfect absorber with that gap, a film's efficiency would be 5.3%.", "The remaining notes are on the crystal's structure and ground state.", "The crystal lies 13 meV per atom above another structure of this formula, one built by analogy with a form of GaPS₄, in space group P2_1/c."]}, "run_times": {"this_property": ["HSE06 single point with band energies (12 atoms, 32 k-points, bands at 2 k-points): 36 s on 16 vCPUs (AMD EPYC).", "r²SCAN+rVV10 single point with independent-particle optics (12 atoms, 64 k-points, 142 bands, k·p interpolation between the k-points): 72 s on 4 vCPUs (AMD EPYC).", "r²SCAN+rVV10 single point with independent-particle optics (12 atoms, 64 k-points, 1 k-point for the optics, 23 empty bands): 35 s on 4 vCPUs (AMD EPYC).", "Together these used 17 vCPU-minutes."]}}